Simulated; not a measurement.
{"formula": "InSbSe", "space_group": "Pm", "property": "orbital make-up of the electronic states", "method": {"name": "r²SCAN+rVV10, with Löwdin's projections of the states", "program": "our DFT code", "known_error": "In our tests on 61 crystals, our DFT code and VASP agreed within 0.05 eV on a centre and 1 point on a share nine times in ten, but another choice of orbitals often changes a share by 10 to 60% of itself, and typically moves a centre by 0.1 eV, or by 0.3 for an early metal's d and 0.7 for a metal's p."}, "notes": ["Our DFT code projects the states on free atoms' orbitals, made orthogonal by Löwdin's method, and our own script averages over energy, so counts and shares are approximate.", "A shell's centre is the mean energy of the middle 80% of its filled states, over all its element's atoms, and its marks are the means around their 10% and 90% points. Its count includes its share of the bonds, so a formally empty shell has one too.", "Energies are from the valence-band top, and states are counted down to −17 eV. A shell may have gaps between its marks, so its centre is a mean and needn't be a level. Weight in a distant band can pull a mark far out, and the centre too.", "The shares of the highest filled and the lowest empty state are means over any states that are degenerate with them. Those within 0.3 eV can differ, since a flatter band nearby can outweigh that state.", "The rest of the states lies in shells that aren't named, such as most elements' outer s, or in no orbital, as between the atoms.", "These states are calculated without spin–orbit coupling, which would split In 5p, Sb 5p and Se 4p.", "The remaining notes are on the crystal's structure and ground state.", "Without spin–orbit coupling, a narrow gap in r²SCAN+rVV10 of a compound of Sb, Te, Hg or Tl can be too wide as well as too narrow."], "structure": {"cell": {"a": 6.799, "b": 4.073, "c": 7.56, "beta": 106.9}, "sites": [["In", "1a", 0, 0, 0], ["In", "1b", 0.4662, 0.5, 0.0224], ["Sb", "1a", 0.2001, 0, 0.3854], ["Sb", "1b", 0.4986, 0.5, 0.401], ["Se", "1a", 0.5966, 0, 0.8639], ["Se", "1b", 0.0806, 0.5, 0.8069]], "relaxed_in": "r²SCAN+rVV10", "starting_structure": "a calculated one from the Alexandria database"}, "values": {"filled_shells": {"In 5s": {"electrons_per_atom": 1.1, "centre_eV": -5.66, "lower_mark_eV": -10.9, "upper_mark_eV": -2.1}, "In 5p": {"electrons_per_atom": 1.6, "centre_eV": null, "lower_mark_eV": null, "upper_mark_eV": -1.4}, "Sb 5s": {"electrons_per_atom": 1.7, "centre_eV": -8.53, "lower_mark_eV": -10.8, "upper_mark_eV": -3.4}, "Sb 5p": {"electrons_per_atom": 3.2, "centre_eV": -2.13, "lower_mark_eV": -6.0, "upper_mark_eV": -0.8}, "Se 4p": {"electrons_per_atom": 4.5, "centre_eV": -2.86, "lower_mark_eV": -5.6, "upper_mark_eV": -1.3}}, "shares_within_0.3_eV_of_the_valence_band_top_percent": {"Sb 5p": 41, "Se 4p": 35, "In 5p": 10, "In 5s": 8, "Sb 5s": 4, "the rest": 2}, "shares_within_0.3_eV_of_the_conduction_band_bottom_percent": {"Sb 5p": 29, "In 5s": 26, "Se 4p": 21, "In 5p": 10, "Sb 5s": 4, "the rest": 10}, "shares_of_the_highest_filled_state_percent": {"Sb 5p": 38, "Se 4p": 37, "In 5p": 10, "In 5s": 7, "Sb 5s": 5, "the rest": 2}, "shares_of_the_lowest_empty_state_percent": {"In 5s": 41, "Se 4p": 27, "Sb 5p": 12, "In 5p": 4, "Sb 5s": 3, "the rest": 12}}, "ground_state": {"method": "r²SCAN+rVV10", "program": "our DFT code", "energy_above_hull_meV_per_atom": 28, "magnetic_order": "none"}, "notes_on_the_results": {"notes": ["Part of In 5p lies far down, among the s bands, which pull its lower mark down to −12.9 eV, and can pull its centre too, which comes out at −4.82 eV, so neither is given as a value."]}, "run_times": {"this_property": ["Our DFT code, r²SCAN+rVV10 single point with density of states (6 atoms, 96 k-points, 1,008-point k-mesh for the density of states): 18 s on 16 vCPUs (AMD EPYC)."]}}